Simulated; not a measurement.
{"formula": "C12H10Cl2CsN2O4", "space_group": "P-1", "property": "point defect", "of": {"defect": "F on O's site", "site": ["O", "2i", 0.1841, 0.3475, 0.8607]}, "method": {"name": "DD-RSH-CAM supercell at one k-point, with the atoms held where r²SCAN+rVV10 left them after a search in PBEsol, and corrected for its size", "program": "VASP 6.6.1, with our DFT code for the band gap and the permittivities, and pydefect 0.10.1 for the correction", "known_error": "Seventeen donors' levels were 0.19 eV from measured ones on average, but the six deeper than 0.1 eV were 0.4 off and the worst 1.7."}, "notes": ["Only the nearest neighbours are listed, so longer bonds may be left out.", "In our tests on nine oxides of Zn, Cd or main-group metals, DD-RSH-CAM's gap was always wider than the measured one, by 0.7 eV on average. So this gap may be too wide, and levels may lie nearer one edge or both than is given."], "caution": "Some of these results are doubtful; see the notes after them.", "values": {"host_band_gap_eV": 1.56}, "structure": {"cell": {"a": 5.947, "b": 10.595, "c": 12.365, "alpha": 108.86, "beta": 92.58, "gamma": 90.78}, "sites": [["Cs", "2i", 0.252, 0.4687, 0.1254], ["C", "2i", 0.2289, 0.0425, 0.9828], ["C", "2i", 0.21, 0.6124, 0.4448], ["C", "2i", 0.2315, 0.9269, 0.879], ["C", "2i", 0.2453, 0.014, 0.0899], ["C", "2i", 0.2417, 0.7995, 0.8825], ["C", "2i", 0.2551, 0.1266, 0.1902], ["C", "2i", 0.2566, 0.8848, 0.0939], ["C", "2i", 0.2579, 0.1625, 0.5456], ["C", "2i", 0.2572, 0.7701, 0.9903], ["C", "2i", 0.2702, 0.8605, 0.1998], ["C", "2i", 0.3885, 0.7226, 0.4922], ["C", "2i", 0.4221, 0.2792, 0.5841], ["O", "2i", 0.1841, 0.3475, 0.8607], ["O", "2i", 0.2158, 0.159, 0.9807], ["O", "2i", 0.275, 0.6546, -0.0076], ["O", "2i", 0.4001, 0.3721, 0.6725], ["N", "2i", 0.2614, 0.2211, 0.2703], ["N", "2i", 0.2791, 0.8421, 0.2872], ["H", "2i", 0.088, 0.6164, 0.5091], ["H", "2i", 0.1178, 0.624, 0.3703], ["H", "2i", 0.1207, 0.1752, 0.6034], ["H", "2i", 0.1917, 0.1493, 0.4585], ["H", "2i", 0.2015, 0.2588, 0.8657], ["H", "2i", 0.2504, 0.3475, 0.7899], ["H", "2i", 0.2836, 0.5138, 0.4195], ["H", "2i", 0.3147, 0.8211, 0.5125], ["H", "2i", 0.3474, 0.0718, 0.5418], ["H", "2i", 0.4664, 0.7203, 0.5736], ["Cl", "2i", 0.2265, 0.9627, 0.7536], ["Cl", "2i", 0.2422, 0.6634, 0.7618]], "relaxed_in": "r²SCAN+rVV10", "starting_structure": "a measured one from the Crystallography Open Database"}, "ground_state": {"method": "r²SCAN+rVV10", "program": "our DFT code", "energy_above_hull_meV_per_atom": 339, "magnetic_order": "none"}, "notes_on_the_results": {"notes": ["Those differ slightly, which adds to the error of any difference between the runs, and can by itself fail a check.", "Charges from +1 to −1 were calculated, in a supercell of 124 atoms whose images lie 11.9 Å apart. There, at one mean-value k-point, away from Γ, VASP relaxed twelve defect structures with PBEsol, and then, with r²SCAN+rVV10, the best at each charge that the defect held. A relaxation stops, often at its first step in the second functional, once it is predicted to gain under 4 meV more in the first or 8 meV in the second, and that gain is counted. One that runs out of steps may have up to 50 meV left. The size correction (after Kumagai and Oba) uses a static permittivity of 3.8 to 6.5 by axis, from our DFT code's perturbation theory with r²SCAN. That functional gives this crystal a direct gap of only 0.53 eV, so the permittivity is a rough one, from a coarse k-mesh that avoids the points of high symmetry. Of two sites it is on the one that is lowest at a charge of +1, by 0.80 eV in PBEsol. Its other charges were started only there, and on another site its levels may differ. Of the four sites that O has, only three were calculated.", "VASP then ran DD-RSH-CAM on two of the defect's structures and on the perfect cell, with the atoms held. Those are the states that were stable in r²SCAN or might become so, and the hybrid hasn't tested any other charge. The valence-band top is the perfect cell's highest level, moved by r²SCAN's step from its k-point to the true top, and the gap of 1.6 eV is DD-RSH-CAM's by our DFT code. DD-RSH-CAM's share of exact exchange falls from 100% at short range to 28% at long range, which is the inverse of the crystal's electronic permittivity, and is half way between at 0.4 Å.", "A carrier that is widely spread in r²SCAN isn't shown to be localised in the hybrid. In so small a cell its exchange with itself and the size correction then make its level too deep, so that isn't settled.", "As the Fermi level rises through the gap, the defect's charge goes from +1 to 0. (+1/0) isn't settled, and came out 0.51 eV above the valence-band top and 1.05 eV below the conduction-band bottom. No negative state was found to be stable in the gap.", "Counting from the valence-band top, the study from r²SCAN+rVV10's energies, in HSE06's gap of 0.8 eV, has (+1/0) not settled.", "At a charge of +1, it has 2 H at 1.19 to 1.35 Å, where O had 2 H at 0.97 Å, and lies 0.7 Å off the site, and one H atom has moved 0.9 Å away from the defect's site. At a charge of 0, with one unpaired electron and 56% of the atoms' spin on six O, it has 1 H at 1.07 Å, where O had 2 H at 0.97 Å (of which 1 H is now 1.52 Å away), and lies 0.6 Å off the site, and one H atom has moved 1.0 Å away from the defect's site.", "At a charge of 0, DD-RSH-CAM leaves a force of 4.6 eV/Å, net of any in the perfect cell, on an atom, so that state might gain up to some tenths of an eV by relaxing.", "It didn't settle on every site, so a lower one may have been missed. At a charge of −1 the extra electrons spread widely from each of the search's usual starting structures that settled in PBEsol, whose conduction band lies too low. So four distorted starting structures were relaxed again at a k-point where that band lies 0.14 eV higher. None gave a settled structure with those electrons localised in the gap. A DX centre isn't ruled out.", "The remaining notes are on the crystal's structure and ground state.", "At its size, the gap in r²SCAN+rVV10 is typically 20 to 40% too narrow, by our tests, and can be under half the real one."]}, "run_times": {"this_property": ["Our DFT code, r²SCAN DFPT permittivity and Born charges with their ground state (62 atoms, 60 k-points, further k-points of its own for the field's response): 10 min on 16 vCPUs (Intel Xeon).", "Our DFT code, RPA@r²SCAN dielectric matrix at one q-point with its ground state (62 atoms, 2 k-points, 3,071 empty bands, 100 eV screening cutoff): 5.4 min on 16 vCPUs (Intel Xeon).", "Our DFT code, DD-RSH-CAM single point (62 atoms, 12 k-points): 2.5 min on 32 vCPUs (AMD EPYC).", "Our DFT code, DD-RSH-CAM's screened stand-in single point with band energies (62 atoms, 12 k-points, bands at 3 k-points): 7.8 min on 32 vCPUs (Intel Xeon).", "Our DFT code, r²SCAN single point, 2 runs (62 atoms): 10 s (16 k-points) and 26 s (60 k-points) on 16 vCPUs (AMD EPYC).", "Our DFT code, r²SCAN single point with band energies, 2 runs (62 atoms, 36 k-points): 38 s (bands at 58 k-points) and 1.7 min (bands at 112 k-points) on 16 vCPUs.", "Our DFT code, HSE06 single point with band energies (62 atoms, 12 k-points, bands at 3 k-points): 3.9 min on 32 vCPUs (Intel Xeon).", "Our DFT code, r²SCAN single point with band energies (62 atoms, 30 k-points, bands at 4 k-points): 26 s on 16 vCPUs (Intel Xeon).", "Our DFT code, r²SCAN DFPT permittivity and Born charges with their ground state (62 atoms, 12 k-points): 6.7 min on 16 vCPUs (AMD EPYC).", "Our DFT code, r²SCAN DFPT Γ-point phonons with their ground state (62 atoms, 12 k-points): 5.0 min on 16 vCPUs (Intel Xeon).", "pydefect, finite-size charge corrections, 11 runs: 2 to 3 s each on 4 vCPUs, summing to 23 s.", "Its runs, timed or not, include those on the perfect crystal, and the semilocal search for the defect's structures."]}}